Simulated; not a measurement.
{"formula": "CsFePdF6", "space_group": "P312", "property": "relaxed structure and formation energy", "method": {"name": "r²SCAN+U (U = 2.5 eV on Fe)", "program": "dft", "known_error": "On oxides and halides with a U in our tests, it missed measured formation enthalpies by 0.03 eV per atom and volumes by 1% on average. Its competing phases and elements may have used any of our builds. Put on one zero, their energies agreed within 0.13 meV per atom in nine of ten, but about one magnetic run in fifty ended in another state."}, "notes": ["A learned potential took the relaxation's first steps, and DFT finished it. No distortion of lower symmetry was looked for, except any that an order of spins or orbitals brings, so the crystal may be unstable against one.", "The hull is built from a list of measured and predicted phases of these elements, in the same method. Most of those were relaxed by a learned potential and then loosely by DFT, which in a few left the potential's cell as it was.", "The energies of the metals with a U, and of O₂, F₂ and Cl₂, each have a shift that is fitted to measured formation enthalpies.", "In our tests on fluorides of Cr and Co, the method favoured the metal's higher valence by about 0.2 eV per metal atom, which bears on the energy above the hull.", "The formation energy is relative to bcc Cs, Fe's fitted energy, fcc Pd (ferromagnetic in r²SCAN, unlike the real metal; the moments lower that metal by about 10 meV per Pd atom) and F₂'s fitted energy.", "r²SCAN+U can choose the wrong magnetic order, or give one to a crystal that really has none."], "caution": "Some of these results are doubtful; see the notes after them.", "structure": {"cell": {"a": 5.583, "c": 6.417}, "sites": [["Cs", "1a", 0, 0, 0], ["Fe", "1d", "1/3", "2/3", 0.5], ["Pd", "1f", "2/3", "1/3", 0.5], ["F", "6l", 0.0309, 0.393, 0.6705]], "relaxed_in": "r²SCAN+U (U = 2.5 eV on Fe)", "before_relaxation": {"source": "a calculated one from the Alexandria database", "space_group": "P312", "cell": {"a": 5.665, "c": 6.415}, "sites": [["Cs", "1a", 0, 0, 0], ["Fe", "1d", "1/3", "2/3", 0.5], ["Pd", "1f", "2/3", "1/3", 0.5], ["F", "6l", 0.0316, 0.3946, 0.6726]]}}, "values": {"formation_energy_eV_per_atom": -2.336, "energy_above_hull_meV_per_atom": 43, "band_gap_eV": 2.36, "gap_is_direct": false, "least_direct_gap_eV": 2.62, "density_g_per_cm3": 3.92, "volume_Å3_per_atom": 19.25, "magnetic_order": "ferrimagnetic", "kind_of_order_is_decided_in_this_method": false, "net_moment_μB_per_formula_unit": 3.0, "dimensions_of_bonding": 3, "is_polar": false, "nearest_neighbours_Å": {"Fe–F": 1.95, "Pd–F": 2.18, "Cs–F": 2.99}, "neighbours": {"Cs": "6 F at 2.99 Å", "Fe": "6 F at 1.95 Å [FeF₆ octahedron, angles 83 to 95°]", "Pd": "6 F at 2.18 Å [PdF₆ octahedron, angles 72 to 97°]", "F": "1 Fe at 1.95 Å, 1 Pd at 2.18 Å (Fe–F–Pd 102°) and 1 Cs at 2.99 Å"}, "shortest_distances_of_other_pairs_Å": {"Fe–Pd": 3.22}, "lowest_mixture_of_other_formulas": [{"formula": "CsPd2F5", "space_group": "Imma", "share_of_atoms": 0.444, "formation_energy_eV_per_atom": -1.891, "structure_is_from": "the Materials Project"}, {"formula": "CsFeF4", "space_group": "P4/nmm", "share_of_atoms": 0.333, "formation_energy_eV_per_atom": -2.847, "structure_is_from": "the Materials Project"}, {"formula": "FeF3", "space_group": "R-3c", "share_of_atoms": 0.222, "formation_energy_eV_per_atom": -2.638, "structure_is_from": "the Materials Project"}], "energy_above_that_mixture_meV_per_atom": 39}, "measured": ["Measured on CsFePdF6 (cubic, Fd-3m): density 4.51 g/cm³ (X-ray)."], "notes_on_the_results": {"notes": ["Through its 6 F, Fe shares edges with 3 Pd. Through its 6 F, Pd shares edges with 3 Fe. That count leaves out Cs.", "The crystal lies 43 meV per atom above another structure of this formula, one from our own calculations in space group Imma. That structure has a formation energy of −2.379 eV per atom and 16.8 Å³ per atom, and is listed with 18 atoms in its primitive cell. On its own mesh of k-points, that structure's gap is 1.5 eV in r²SCAN+U (a full calculation may find another magnetic order, and a gap that differs by about 1 eV).", "The magnetic order is undecided, since the lowest states are too close to rank with confidence.", "Occupations of the d shells' natural orbitals, out of 1 for each spin, with U = 2.5 eV on Fe: Fe, majority 0.99 × 5 and minority 0.21 × 2, 0.08 × 2, 0.07.", "The band gap runs from the top of the valence bands at Γ in the minority spin to the bottom of the conduction bands at a point near k = (0.65, −0.32, 0.04) in the other. The least direct gap within one spin lies at a point near k = (0.66, −0.33, 0.25). Here k is in the reciprocal axes of the conventional cell.", "The crystal has moments on Pd, which has no U, and in our tests on such compounds the gap in r²SCAN+U was typically a third of HSE06's."]}, "run_times": {"relaxation_and_ground_state": ["The learned potential PET-OMat, first guess at the structure, which DFT may not use (9 atoms): 9 s on 4 vCPUs (AMD EPYC).", "r²SCAN+U single point, 14 runs: from 7 s (9 atoms, 48 k-points, light settings) to 38 s (9 atoms, 294 k-points, spin-polarised) on 4 vCPUs (Intel Xeon), summing to 5.0 min.", "r²SCAN+U single point (18 atoms, 147 k-points, spin-polarised): 25 s on 16 vCPUs (Intel Xeon).", "r²SCAN+U relaxation, 2 runs (9 atoms, 4×4×4 k-mesh, spin-polarised): 24 s (4 steps) and 28 s (5 steps) on 4 vCPUs (Intel Xeon).", "r²SCAN+U relaxation (18 atoms, 32 k-points, spin-polarised, 5 steps): 19 s on 16 vCPUs (Intel Xeon).", "r²SCAN+U single point with band energies, 2 runs (9 atoms, 294 k-points, spin-polarised): 12 s (bands at 30 k-points) and 21 s (bands at 68 k-points) on 16 vCPUs.", "r²SCAN+U single point with band energies (9 atoms, 294 k-points, bands at 21 k-points, spin-polarised): 48 s on 4 vCPUs (Intel Xeon).", "Together these used 48 vCPU-minutes."]}}